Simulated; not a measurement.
{"formula": "Li3TlTiSe4", "space_group": "P-43m", "property": "relaxed structure and formation energy", "method": {"name": "r²SCAN+rVV10", "program": "our DFT code"}, "notes": ["A learned potential took the relaxation's first steps, and DFT finished it. No distortion of lower symmetry was looked for, except any that an order of spins or orbitals brings, so the crystal may be unstable against one.", "The values with spin–orbit coupling rest on a further run, with no atom moved. All the others leave it out. In our tests on six compounds, our DFT code and VASP differed by 0.01 eV per atom on average in the coupling's effect on the formation energy.", "The hull is built from a list of measured and predicted phases of these elements, in the same method. Most of those were relaxed by a learned potential and then loosely by DFT, which in a few left the potential's cell as it was.", "In our tests the cohesive energies of 22 transition metals missed by 0.4 eV per atom on average, and a compound carries its elements' errors in proportion.", "Without spin–orbit coupling, which lowers free atoms of Tl, Pb, Bi and Po, the cohesive energy is too high.", "The formation energy is relative to bcc Li, hcp Tl, ω-Ti (lower in r²SCAN+rVV10 than its usual form) and trigonal Se.", "Our list of phases has no other structure of this formula, so none was compared.", "The gap in r²SCAN+rVV10 is typically 20 to 30% too narrow, by our tests."], "values": {"formation_energy_eV_per_atom": -1.161, "energy_above_hull_meV_per_atom": 67, "cohesive_energy_eV_per_atom": 3.71, "band_gap_eV": 2.46, "gap_is_direct": false, "least_direct_gap_eV": 2.61, "density_g_per_cm3": 3.88, "volume_Å3_per_atom": 28.01, "magnetic_order": "none", "formation_energy_with_spin_orbit_eV_per_atom": -1.143, "band_gap_with_spin_orbit_eV": 2.4, "least_direct_gap_with_spin_orbit_eV": 2.54, "dimensions_of_bonding": 3, "is_polar": false, "nearest_neighbours_Å": {"Ti–Se": 2.37, "Li–Se": 2.64, "Tl–Se": 3.1}, "neighbours": {"Li": "4 Se at 2.64 Å [LiSe₄ tetrahedron, angles 94 to 117°]", "Tl": "4 Se at 3.10 Å [TlSe₄ tetrahedron]", "Ti": "4 Se at 2.37 Å [TiSe₄ tetrahedron]", "Se": "1 Ti at 2.37 Å, 3 Li at 2.64 Å and 1 Tl at 3.10 Å"}, "shortest_distances_of_other_pairs_Å": {"Li–Ti": 3.16}, "lowest_mixture_of_other_formulas": [{"formula": "Li2TiSe3", "space_group": "C2/m", "share_of_atoms": 0.5, "formation_energy_eV_per_atom": -1.367, "structure_is_from": "Alexandria"}, {"formula": "Li2Se", "space_group": "Fm-3m", "share_of_atoms": 0.25, "formation_energy_eV_per_atom": -1.42, "structure_is_from": "the Materials Project"}, {"formula": "Tl4TiSe4", "space_group": "P2_1/c", "share_of_atoms": 0.25, "formation_energy_eV_per_atom": -0.757, "structure_is_from": "the Materials Project"}], "energy_above_that_mixture_meV_per_atom": 67}, "structure": {"cell": {"a": 6.317}, "sites": [["Li", "3c", 0, 0.5, 0.5], ["Tl", "1a", 0, 0, 0], ["Ti", "1b", 0.5, 0.5, 0.5], ["Se", "4e", 0.2834, 0.2834, 0.2834]], "relaxed_in": "r²SCAN+rVV10", "before_relaxation": {"source": "a calculated one, made by putting other elements into a structure from the Materials Project or the Crystallography Open Database and relaxing it with the learned potential PET-OMat", "space_group": "P-43m", "cell": {"a": 6.396}, "sites": [["Li", "3c", 0, 0.5, 0.5], ["Tl", "1a", 0, 0, 0], ["Ti", "1b", 0.5, 0.5, 0.5], ["Se", "4e", 0.2846, 0.2846, 0.2846]]}}, "notes_on_the_results": {"notes": ["Through its 4 Se, Li shares edges with 2 Ti, and corners with 8 Li (Li–Se–Li 116°) and 4 Tl. Through its 4 Se, Tl shares corners with 12 Li and 4 Ti. Through its 4 Se, Ti shares edges with 6 Li, and corners with 4 Tl.", "No moments survive from a start with parallel spins.", "The band gap is indirect, from M to X. The least direct gap lies at X."], "on_the_method": {"known_error": "On compounds with a large volume per atom in our tests, it missed measured formation enthalpies by 0.06 eV per atom and volumes by 1.7% on average. Its competing phases and elements may have used any of our builds. Put on one zero, their energies agreed within 0.13 meV per atom in nine of ten, but about one magnetic run in fifty ended in another state."}}, "run_times": {"relaxation_and_ground_state": ["Our DFT code, r²SCAN+rVV10 single point, 2 runs (9 atoms): 3 s (32 k-points) and 5 s (54 k-points, spin-polarised) on 4 vCPUs (AMD EPYC).", "Our DFT code, r²SCAN+rVV10 relaxation (9 atoms, 54 k-points, 4 steps): 5 s on 4 vCPUs (AMD EPYC).", "Our DFT code, r²SCAN+rVV10 relaxation (9 atoms, 256 k-points, 2 steps): 7 s on 16 vCPUs (Intel Xeon).", "Our DFT code, r²SCAN+rVV10 single point with band energies, 2 runs (9 atoms, 54 k-points): 4 s (bands at 8 k-points) and 6 s (bands at 19 k-points) on 4 vCPUs (AMD EPYC).", "Our DFT code, r²SCAN+rVV10+SOC single point with band energies (9 atoms, 32 k-points, bands at 7 k-points): 8 s on 4 vCPUs (AMD EPYC).", "Together these used 3.9 vCPU-minutes."]}}